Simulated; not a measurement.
{"material": "amorphous Y₀.₈Ta₀.₂O₁.₇ on 4H-SiC", "family": "amorphous insulators on GaN and silicon carbide", "design": {"channel": "4H-SiC", "host": "Y", "guest": "Ta", "share": 0.2, "nitrogen": 0}, "what": "band alignment of amorphous Y₀.₈Ta₀.₂O₁.₇ on 4H-SiC(0001)", "method": "The line-up is the mean of 10 stacks in r²SCAN, and the insulator's edges are the median of 6 vibrating cells in dielectric-dependent PBE0. All were quenched with the learned potential PET-MAD. The channel's edges are HSE06's, with spin–orbit coupling. The code is our DFT code, but for the channel's lattice and spin–orbit shift and the permittivity, which are VASP's. The interfaces are abrupt, with no interlayer. A stack has a gap if r²SCAN gives it over 0.3 eV at its one k-point. The others are averaged in, and the barriers are unsound if they are the majority. The optical permittivity is from r²SCAN in VASP.", "check_against_measurements": {"summary": "Barriers for holes were compared with 18 photoemission values from three groups, mostly of simple oxides on GaN. A change of insulator within one group's values was 0.63 eV off, against 1.03 eV for predicting no change, but among the metal oxides alone it was hardly better than predicting no change. Barriers for electrons failed the same check (1.6 eV off, no better than no change), and oxynitrides, the interface's own dipole and the other properties are unchecked.", "properties": {"barrier for holes": {"bar": "missed, with an error in a change of 0.63 eV, where 0.5 was allowed and predicting no change gives 1.03", "least_change_taken_as_resolved": "0.65 eV"}}, "failed": {"barrier for electrons": "an error in a change of 1.63 eV, against a bar of 0.50 and 1.60 for predicting no change"}}, "known_limit": "Against 12 measured cases on GaN and SiC, ten of this method's conduction edges were within about 0.8 eV, as often high as low. MgO's was about 3 eV too low, and that of an oxide of Al and Ti 1.5 eV too high. So a change in the barrier for electrons between insulators was no better than predicting none.", "caveats": ["By our own rule, a cell is partly crystallised if its cations' strongest Bragg peak is over half a perfect crystal's. Glassy ones have 0.15 to 0.4 of it, and some lie between.", "The hybrid's gaps of these glasses can miss those of real films by about 2 eV either way. Silica's is 9.9 eV against a measured 8.9 (Afanas'ev and Stesmans, 2000), and MgO's barriers on GaN are 2.3 eV for holes and 0.1 for electrons, against a measured 1.2 and 2.8 (Supardan and colleagues, 2019)."], "percent_of_stacks_with_a_gap": 100.0, "channel_gap_ev": 3.137, "values": {"electron_barrier_ev": 0.069, "hole_barrier_ev": 2.632, "insulator_gap_ev": 5.838, "density_g_cm3": 5.761, "optical_permittivity": 3.906}, "standard_errors_of_sampling": {"electron_barrier_ev": 0.099, "hole_barrier_ev": 0.091, "insulator_gap_ev": 0.098, "density_g_cm3": 0.06, "optical_permittivity": 0.036}, "partly_crystallised_but_counted_with_the_rest": {"stacks": "2 of 10", "cells_of_the_glass": "1 of 6"}, "definitions": "The barrier for holes is the channel's valence edge less the insulator's, and that for electrons is the insulator's conduction edge less the channel's. By our own rule, the glass's valence edge passes over one filled level for every 20 anions, which in oxides usually puts it 0.2 to 0.7 eV under the highest, and with nitrogen can put it further. Its conduction edge passes over up to as many empty levels that are spread over fewer than ten atoms.", "run_times": ["r²SCAN and HSE06 on the channel's crystal in our DFT code (8 atoms): 8 s on 16 vCPUs (Intel Xeon).", "melt, quench and vibrations of the glass with PET-MAD, 6 runs (97 atoms): 1,615 to 3,636 s each on 4 vCPUs (AMD EPYC).", "r²SCAN relaxation of the glass in our DFT code, 6 runs (97 atoms): 122 to 611 s each on 16 vCPUs (AMD EPYC, Intel Xeon).", "levels of the glass in our DFT code, once with HSE06 and twice with dielectric-dependent PBE0, 6 runs (97 atoms): 213 to 469 s each on 16 vCPUs (AMD EPYC, Intel Xeon).", "melt and quench of the insulator on the channel with PET-MAD, 10 runs (272 atoms): 866 to 3,555 s each on 16 vCPUs (AMD EPYC).", "r²SCAN relaxation of the stack in our DFT code, 10 runs (368 atoms): 270 to 540 s each on 16 vCPUs (Intel Xeon)."]}